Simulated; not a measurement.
{"formula": "Sm", "space_group": "R-3m", "property": "relaxed structure and ground state", "method": {"name": "vdW-DF-cx", "program": "VASP 6.6.1", "in_general": "The crystal is relaxed with density functional theory in VASP, a plane-wave PAW code, using vdW-DF-cx, a nonlocal van der Waals functional, with spin. DFT starts from a learned potential's guess (PET-MAD or PET-OMat) where that lies near the starting structure, and from the starting structure too where the guess goes far. A few collinear magnetic orders are tried wherever a moment survives, and the relaxation keeps the starting symmetry unless such an order lowers it. All this is at 0 K, for perfectly ordered crystals, without zero-point energy, spin–orbit coupling or a Hubbard U. VASP gives the energies, forces and stresses, and our own optimiser moves the atoms and the cell, with the stress corrected for the finite cutoff.", "caveats": ["Holding 4f in the core can leave false steps in formation energy against La and Lu, which keep it in the valence. We haven't measured them in vdW-DF-cx. A frozen 4f shell overstates the lanthanides' contraction. In our r²SCAN tests against measured cells, insulators' volumes were typically 2% too large with Pr or Nd and 1 to 2% too small with Dy to Tm, against 0.5% too large with Y, La or Lu.", "Our PAW files hold the 4f electrons of Sm in the core, as those of a trivalent ion, so its 4f moments and levels are left out unless a method treats that shell by name."]}, "notes": ["Sm is calculated as trivalent, with its 4f electrons held in the core, so their moment and levels are left out.", "Holding 4f in the core can leave false steps in formation energy against La and Lu, which keep it in the valence. We haven't measured them in vdW-DF-cx. A frozen 4f shell overstates the lanthanides' contraction. In our r²SCAN tests against measured cells, insulators' volumes were typically 2% too large with Pr or Nd and 1 to 2% too small with Dy to Tm, against 0.5% too large with Y, La or Lu."], "structure": {"cell": {"a": 3.581, "c": 25.799}, "sites": [["Sm", "3a", 0, 0, 0], ["Sm", "6c", 0, 0, 0.2226]], "relaxed_in": "vdW-DF-cx", "starting_structure": "a measured one from the Crystallography Open Database", "before_relaxation": {"space_group": "R-3m", "cell": {"a": 3.621, "c": 26.249}, "sites": [["Sm", "3a", 0, 0, 0], ["Sm", "6c", 0, 0, 0.2222]]}}, "values": {"volume_Å3_per_atom": 31.83, "density_g_per_cm3": 7.84, "formation_energy_eV_per_atom": 0.0, "band_gap_eV": 0.0, "magnetic_order_without_4f_moments": "none"}, "measured": ["Measured at an unlisted temperature: a = 3.621 Å and c = 26.249 Å (Daane et al., Acta Crystallographica, 1954; COD 9014498). The relaxed volume is 3.9% smaller. In the measured cell, the relaxed fractional coordinates put every atom within 0.01 Å of its measured place."], "notes_on_the_results": {"notes": ["Relaxed Sm: space group R-3m, 3 atoms in the primitive cell, 31.83 Å³ per atom, 7.84 g/cm³", "Neighbours: Sm1 has 12 Sm (6 at 3.53 and 6 at 3.58 Å) [cuboctahedron]. Sm2 has 12 Sm (3 at 3.53, 3 at 3.55 and 6 at 3.58 Å) [anticuboctahedron].", "Formation energy: 0.000 eV per atom, from rhombohedral Sm (space group R-3m).", "Magnetism: no moments. No lower state came from starting with parallel or opposed spins. Sm's 4f moment is left out, since its 4f electrons are held in the core.", "Band gap (vdW-DF-cx): none, so it is a metal. The density of states at the Fermi level, averaged over about 0.1 eV, is 1.17 per eV per atom."]}, "run_times": {"this_calculation": ["VASP, vdW-DF-cx single point, 7 runs (light settings): from 15 s (3 atoms, 64 k-points, spin-polarised) to 84 s (6 atoms, 196 k-points, spin-polarised) on 16 vCPUs, summing to 3.9 min.", "The learned potential PET-OMat, finite-difference Hessian to precondition DFT's relaxation, 2 runs (3 atoms): 8 to 9 s each on 4 vCPUs (Intel Xeon).", "VASP, vdW-DF-cx relaxation, 2 runs (3 atoms, 4 steps): 58 s (242 k-points) and 4.6 min (1,350 k-points) on 16 vCPUs.", "VASP, vdW-DF-cx single point with band energies (3 atoms, 578 k-points, bands at 144 k-points): 50 s on 16 vCPUs (AMD EPYC).", "Together these used 2.8 vCPU-hours."]}}